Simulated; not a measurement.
{"formula": "YPd3Zn2", "space_group": "P6_3/mmc", "property": "relaxed structure and formation energy", "method": {"name": "r²SCAN", "program": "dft", "known_error": "On alloys and other crystals with few anions or none in our tests, it missed measured formation enthalpies by 0.05 eV per atom and volumes by 1.5% on average. Its competing phases and elements may have used any of our builds. Put on one zero, their energies agreed within 0.13 meV per atom in nine of ten, but about one magnetic run in fifty ended in another state."}, "notes": ["A learned potential took the relaxation's first steps, and DFT finished it. No distortion of lower symmetry was looked for, except any that an order of spins or orbitals brings, so the crystal may be unstable against one.", "The hull is built from a list of measured and predicted phases of these elements, in the same method. Most of those were relaxed by a learned potential and then loosely by DFT, which in a few left the potential's cell as it was.", "In our tests the cohesive energies of 22 transition metals missed by 0.4 eV per atom on average, and a compound carries its elements' errors in proportion.", "The states at the Fermi level are averaged over about 0.1 eV.", "A label such as Pd1 counts that element's sites, in the structure's order.", "The formation energy is relative to hcp Y (ferromagnetic in r²SCAN, unlike the real metal; the moments lower that metal by about 40 meV per Y atom), fcc Pd (ferromagnetic in r²SCAN, unlike the real metal; the moments lower that metal by about 10 meV per Pd atom) and hcp Zn.", "Our list of phases has no other structure of this formula, so none was compared."], "values": {"formation_energy_eV_per_atom": -0.731, "energy_above_hull_meV_per_atom": 14, "cohesive_energy_eV_per_atom": 3.96, "band_gap_eV": 0.0, "states_at_fermi_level_per_eV_per_atom": 0.45, "unenhanced_sommerfeld_coefficient_mJ_per_K2_per_mol_of_atoms": 1.07, "density_g_per_cm3": 8.84, "volume_Å3_per_atom": 16.88, "magnetic_order": "none", "dimensions_of_bonding": 3, "is_polar": false, "nearest_neighbours_Å": {"Pd–Zn": 2.56, "Y–Pd": 2.93}, "neighbours": {"Y": "8 Pd (6 at 2.93 and 2 at 3.09 Å) and 6 Zn at 3.29 Å", "Pd1": "6 Zn at 2.69 Å, 6 Pd at 2.97 Å and 2 Y at 3.09 Å", "Pd2": "4 Zn (1 at 2.56 and 3 at 2.59 Å), 3 Y at 2.93 Å and 4 Pd (3 at 2.97 and 1 at 3.01 Å)", "Zn": "7 Pd (1 at 2.56, 3 at 2.59 and 3 at 2.69 Å), 3 Zn at 3.17 Å and 3 Y at 3.29 Å"}, "lowest_mixture_of_other_formulas": [{"formula": "YPd2Zn", "space_group": "P6_3/mmc", "share_of_atoms": 0.667, "formation_energy_eV_per_atom": -0.82, "structure_is_by_analogy": true}, {"formula": "PdZn", "space_group": "P4/mmm", "share_of_atoms": 0.333, "formation_energy_eV_per_atom": -0.596, "structure_is_from": "the Materials Project"}], "energy_above_that_mixture_meV_per_atom": 14}, "structure": {"cell": {"a": 4.346, "c": 12.38}, "sites": [["Y", "2b", 0, 0, 0.25], ["Pd", "2a", 0, 0, 0], ["Pd", "4f", "1/3", "2/3", 0.1285], ["Zn", "4f", "1/3", "2/3", 0.5784]], "relaxed_in": "r²SCAN", "before_relaxation": {"source": "a calculated one from the Alexandria database", "space_group": "P6_3/mmc", "cell": {"a": 4.409, "c": 12.342}, "sites": [["Y", "2b", 0, 0, 0.25], ["Pd", "2a", 0, 0, 0], ["Pd", "4f", "1/3", "2/3", 0.1287], ["Zn", "4f", "1/3", "2/3", 0.5812]]}}, "notes_on_the_results": {"notes": ["The relaxed crystal is itself among the listed phases, one from Alexandria.", "No lower state came from starting with parallel spins."]}, "run_times": {"relaxation_and_ground_state": ["The learned potential PET-MAD, first guess at the structure, which DFT may not use (12 atoms): 11 s on 4 vCPUs (AMD EPYC).", "r²SCAN single point, 5 runs (12 atoms): from 5 s (192 k-points, light settings) to 14 s (576 k-points) on 4 vCPUs, summing to 49 s.", "r²SCAN relaxation (12 atoms, 243 k-points, 5 steps): 14 s on 4 vCPUs (AMD EPYC 9R45).", "r²SCAN single point with band energies (12 atoms, 324 k-points, bands at 120 k-points): 20 s on 4 vCPUs (Intel Xeon 6975P-C).", "Together these used 6.3 vCPU-minutes."]}}